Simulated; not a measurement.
{"material": "amorphous Mg₀.₅Y₀.₅O₀.₉₁N₀.₂₃ on monolayer WS₂", "family": "amorphous insulators on monolayer channels", "design": {"channel": "WS2", "host": "Y", "guest": "Mg", "share": 0.5, "nitrogen": 0.2}, "what": "one cell of amorphous Mg₀.₅Y₀.₅O₀.₉₁N₀.₂₃", "formula": "Mg26Y26N12O47", "method": "Quenched from the melt with the learned potential PET-MAD, which also gave the vibrations, and relaxed with its cell in r²SCAN (our DFT code). The gap with vibrations is from one snapshot, so its difference from the gap at rest is noisy. A gap is at Γ. It passes over one filled level for every 20 anions, and up to as many empty ones that are spread over fewer than ten atoms. The optical permittivity is from r²SCAN in VASP.", "check_against_measurements": {"summary": "This method failed its check, against 20 barriers for holes by photoemission on MoS₂ and WS₂ of one or more layers. A change of insulator was 1.31 eV off (root mean square), where 0.5 was allowed and predicting no change gives 1.28. The values were 1.0 eV off, and the worst, one each of TiO₂ and ZnO, 2.5 eV. Three changes of channel on silica were 0.95 eV off, against 0.57. Six conduction edges by internal photoemission were from 0.4 eV too low to 1.4 eV too high. These figures are from before hydrogen was tethered to the anions in the melt. The channel's gap, which the barrier for electrons subtracts, is unchecked, as are the density, the permittivity and the bonds.", "properties": {}}, "caveats": ["By our own rule, a cell is partly crystallised if its cations' strongest Bragg peak is over half a perfect crystal's. Glassy ones have 0.15 to 0.4 of it, and some lie between.", "The hybrid's gaps of these glasses can miss those of real films by about 2 eV either way. Silica's is 9.9 eV against a measured 8.9 (Afanas'ev and Stesmans, 2000)."], "quench_ps": 14.1, "partly_crystallised": false, "density_g_cm3": 4.22, "optical_permittivity_zz": 4.013, "gap_ev": {"r2scan": 2.555, "hse06": 3.258, "dielectric_dependent_pbe0": 3.97, "dielectric_dependent_pbe0_with_vibrations": 3.717}, "cations": {"Mg": {"anions_around": 4.269, "median_bond_angstrom": 2.044}, "Y": {"anions_around": 5.808, "median_bond_angstrom": 2.297}}, "largest_force_left_ev_angstrom": 0.044, "structure_from_learned_potential": {"lattice_angstrom": [[11.583, 0.0, 0.0], [0.0, 11.583, 0.0], [0.0, 0.0, 11.583]], "sites_fractional": [["Y", 0.4685, 0.703, 0.5801], ["O", 0.4038, 0.936, 0.8971], ["Y", 0.8116, 0.7952, 0.6501], ["Mg", 0.3984, 0.8702, 0.0673], ["Mg", 0.1318, 0.2861, 0.7148], ["Y", 0.0765, 0.3121, 0.132], ["O", 0.8575, 0.3418, 0.2318], ["Mg", 0.9868, 0.0107, 0.2601], ["Mg", 0.9627, 0.7513, 0.3991], ["O", 0.2193, 0.4202, 0.7848], ["Mg", 0.4885, 0.1916, 0.3601], ["O", 0.8158, 0.0493, 0.2476], ["Y", 0.0848, 0.2654, 0.4402], ["Mg", 0.7798, 0.4533, 0.872], ["Mg", 0.1885, 0.7975, 0.247], ["Mg", 0.1459, 0.577, 0.3993], ["O", 0.2065, 0.9889, 0.435], ["Y", 0.5034, 0.8861, 0.299], ["Mg", 0.5628, 0.4734, 0.487], ["O", 0.9008, 0.7859, 0.0726], ["O", 0.6822, 0.9201, 0.5912], ["O", 0.43, 0.8596, 0.4836], ["N", 0.4793, 0.4318, 0.9503], ["Mg", 0.4053, 0.622, 0.3105], ["O", 0.3683, 0.7117, 0.9969], ["O", 0.3164, 0.2074, 0.3817], ["Mg", 0.3822, 0.0862, 0.8094], ["O", 0.6809, 0.6037, 0.9027], ["O", 0.4296, 0.1837, 0.9435], ["N", 0.7603, 0.162, 0.5465], ["O", 0.179, 0.4479, 0.0263], ["O", 0.9641, 0.3529, 0.7508], ["N", 0.7612, 0.3179, 0.9873], ["Y", 0.5912, 0.2354, 0.6298], ["Y", 0.5518, 0.6494, 0.0443], ["Y", 0.6028, 0.2657, 0.9018], ["O", 0.3602, 0.7734, 0.2462], ["Y", 0.3117, 0.374, 0.2804], ["N", 0.0604, 0.1387, 0.5877], ["O", 0.2863, 0.6914, 0.6237], ["Mg", 0.2647, 0.5982, 0.0738], ["O", 0.7343, 0.4796, 0.4627], ["Y", 0.8178, 0.1837, 0.1101], ["N", 0.5827, 0.8398, 0.0772], ["Y", 0.5431, 0.5227, 0.7932], ["Mg", 0.0801, 0.8138, 0.0207], ["Y", 0.7561, 0.9956, 0.4229], ["O", 0.0795, 0.5553, 0.563], ["Y", 0.2358, 0.0677, 0.2645], ["O", 0.5675, 0.0449, 0.3915], ["Mg", 0.2593, 0.8428, 0.5065], ["O", 0.0353, 0.9466, 0.9182], ["O", 0.112, 0.4206, 0.3046], ["Mg", 0.944, 0.4529, 0.3238], ["O", 0.7744, 0.8692, 0.8287], ["O", 0.2534, 0.2347, 0.1276], ["Y", 0.276, 0.1285, 0.5612], ["O", 0.1315, 0.6848, 0.1348], ["Y", 0.0833, 0.0199, 0.7505], ["N", 0.1337, 0.6993, 0.8563], ["O", 0.7458, 0.0274, 0.0132], ["N", 0.9858, 0.1878, 0.0227], ["O", 0.846, 0.6832, 0.506], ["Mg", 0.9043, 0.2497, 0.8808], ["N", 0.1256, 0.9429, 0.1601], ["O", 0.4622, 0.5095, 0.6182], ["O", 0.1364, 0.7476, 0.4069], ["Y", 0.0928, 0.7272, 0.6726], ["O", 0.4036, 0.0121, 0.182], ["Mg", 0.5262, 0.4223, 0.132], ["Mg", 0.788, 0.4515, 0.1061], ["Mg", 0.0931, 0.0554, 0.0311], ["Y", 0.8909, 0.5113, 0.5915], ["N", 0.662, 0.378, 0.7491], ["O", 0.566, 0.3101, 0.4527], ["Mg", 0.8729, 0.9935, 0.9059], ["Y", 0.3227, 0.7764, 0.8228], ["O", 0.22, 0.154, 0.7885], ["Mg", 0.5224, 0.9845, 0.5531], ["O", 0.9743, 0.8811, 0.639], ["Mg", 0.0469, 0.9792, 0.5075], ["O", 0.0651, 0.1653, 0.2817], ["O", 0.6284, 0.1023, 0.7976], ["O", 0.3854, 0.5181, 0.178], ["Mg", 0.9716, 0.6364, 0.1344], ["Y", 0.7556, 0.3017, 0.4057], ["O", 0.9286, 0.3606, 0.473], ["Mg", 0.7502, 0.0485, 0.6954], ["O", 0.3064, 0.521, 0.4105], ["N", 0.6521, 0.5448, 0.1775], ["Y", 0.7564, 0.8879, 0.1457], ["O", 0.8902, 0.1075, 0.7787], ["O", 0.9, 0.6378, 0.7395], ["Y", 0.7172, 0.6333, 0.3389], ["O", 0.2183, 0.316, 0.5668], ["Y", 0.3111, 0.3385, 0.9341], ["O", 0.9224, 0.6153, 0.2947], ["Y", 0.6036, 0.9371, 0.903], ["O", 0.4823, 0.2791, 0.212], ["Mg", 0.4148, 0.163, 0.1066], ["Y", 0.0726, 0.5165, 0.8807], ["Mg", 0.9063, 0.2146, 0.6363], ["O", 0.692, 0.8311, 0.3195], ["O", 0.5007, 0.723, 0.7615], ["O", 0.2074, 0.9, 0.6696], ["Y", 0.2714, 0.4895, 0.6075], ["O", 0.9372, 0.9195, 0.3957], ["N", 0.9134, 0.5319, 0.9976], ["N", 0.4425, 0.109, 0.6395], ["O", 0.5401, 0.6295, 0.416], ["Y", 0.8413, 0.6967, 0.9157]]}, "structure_after_r2scan": {"lattice_angstrom": [[11.4, 0.085, 0.282], [0.085, 11.477, -0.014], [0.282, -0.014, 11.626]], "sites_fractional": [["Y", 0.4688, 0.6949, 0.5725], ["O", 0.3954, 0.9371, 0.8985], ["Y", 0.7933, 0.7802, 0.6628], ["Mg", 0.3885, 0.8727, 0.0677], ["Mg", 0.14, 0.2746, 0.7306], ["Y", 0.0636, 0.3153, 0.1438], ["O", 0.8672, 0.3503, 0.2256], ["Mg", 0.9809, 0.0295, 0.2466], ["Mg", 0.952, 0.7495, 0.4045], ["O", 0.2325, 0.4108, 0.7906], ["Mg", 0.4941, 0.1926, 0.3548], ["O", 0.8017, 0.0835, 0.2686], ["Y", 0.0977, 0.2757, 0.451], ["Mg", 0.7976, 0.4666, 0.8664], ["Mg", 0.1809, 0.8084, 0.2557], ["Mg", 0.1444, 0.5712, 0.4062], ["O", 0.2088, 0.9756, 0.4175], ["Y", 0.4932, 0.8901, 0.3023], ["Mg", 0.5803, 0.4617, 0.4792], ["O", 0.896, 0.7967, 0.0804], ["O", 0.6736, 0.9097, 0.5987], ["O", 0.4274, 0.8568, 0.4877], ["N", 0.4901, 0.4364, 0.9402], ["Mg", 0.4085, 0.6156, 0.3062], ["O", 0.3633, 0.7144, 0.9935], ["O", 0.3177, 0.2089, 0.3768], ["Mg", 0.3674, 0.0878, 0.8176], ["O", 0.6897, 0.6189, 0.8903], ["O", 0.4406, 0.1843, 0.9408], ["N", 0.767, 0.1428, 0.5508], ["O", 0.1771, 0.4529, 0.0334], ["O", 0.9761, 0.3581, 0.7678], ["N", 0.7607, 0.331, 0.9844], ["Y", 0.5962, 0.2252, 0.6293], ["Y", 0.5515, 0.6548, 0.0343], ["Y", 0.6144, 0.2751, 0.8905], ["O", 0.3549, 0.7709, 0.2543], ["Y", 0.311, 0.3738, 0.2688], ["N", 0.0697, 0.1309, 0.5886], ["O", 0.2839, 0.68, 0.6159], ["Mg", 0.2608, 0.6042, 0.0785], ["O", 0.7537, 0.4681, 0.4322], ["Y", 0.8009, 0.1979, 0.1136], ["N", 0.5803, 0.8441, 0.0732], ["Y", 0.5563, 0.5287, 0.7835], ["Mg", 0.0757, 0.8298, 0.0336], ["Y", 0.7515, 0.9818, 0.4297], ["O", 0.0773, 0.5368, 0.5659], ["Y", 0.2322, 0.0747, 0.2555], ["O", 0.5599, 0.0419, 0.4007], ["Mg", 0.2559, 0.8319, 0.5014], ["O", 0.0284, 0.9457, 0.9182], ["O", 0.1035, 0.4253, 0.3113], ["Mg", 0.9244, 0.459, 0.3415], ["O", 0.7735, 0.8858, 0.8308], ["O", 0.2574, 0.2406, 0.1278], ["Y", 0.2801, 0.1117, 0.548], ["O", 0.1289, 0.6984, 0.1398], ["Y", 0.072, 0.0066, 0.7435], ["N", 0.1287, 0.698, 0.8477], ["O", 0.732, 0.0432, 0.0214], ["N", 0.9778, 0.1836, 0.0366], ["O", 0.8316, 0.6758, 0.5136], ["Mg", 0.9118, 0.2518, 0.8881], ["N", 0.1325, 0.9564, 0.1474], ["O", 0.4725, 0.4978, 0.6145], ["O", 0.1263, 0.7426, 0.4172], ["Y", 0.0848, 0.7153, 0.6647], ["O", 0.4085, 0.0155, 0.1804], ["Mg", 0.5362, 0.4252, 0.121], ["Mg", 0.7937, 0.4616, 0.1022], ["Mg", 0.1128, 0.07, 0.9991], ["Y", 0.8716, 0.4956, 0.602], ["N", 0.6954, 0.393, 0.7273], ["O", 0.5833, 0.296, 0.4499], ["Mg", 0.8694, 0.0065, 0.9166], ["Y", 0.3163, 0.776, 0.8197], ["O", 0.1933, 0.1394, 0.8357], ["Mg", 0.5174, 0.9771, 0.5635], ["O", 0.9589, 0.8739, 0.6298], ["Mg", 0.0424, 0.977, 0.4952], ["O", 0.0625, 0.1746, 0.2946], ["O", 0.6369, 0.1102, 0.7911], ["O", 0.3864, 0.5185, 0.1693], ["Mg", 0.9723, 0.6416, 0.1366], ["Y", 0.773, 0.268, 0.4009], ["O", 0.925, 0.34, 0.4935], ["Mg", 0.763, 0.0348, 0.7], ["O", 0.3072, 0.5107, 0.4078], ["N", 0.6507, 0.5546, 0.1661], ["Y", 0.7448, 0.8982, 0.1471], ["O", 0.8933, 0.1131, 0.784], ["O", 0.8989, 0.6292, 0.7421], ["Y", 0.7153, 0.6334, 0.3259], ["O", 0.2296, 0.3013, 0.5803], ["Y", 0.3182, 0.3451, 0.943], ["O", 0.9169, 0.6209, 0.2944], ["Y", 0.5964, 0.9547, 0.9069], ["O", 0.4936, 0.2806, 0.2047], ["Mg", 0.4237, 0.1646, 0.1039], ["Y", 0.0776, 0.5134, 0.8807], ["Mg", 0.9087, 0.2129, 0.6365], ["O", 0.684, 0.8324, 0.3172], ["O", 0.4989, 0.7186, 0.751], ["O", 0.2057, 0.8949, 0.6598], ["Y", 0.2793, 0.4777, 0.6088], ["O", 0.937, 0.9201, 0.378], ["N", 0.9172, 0.5436, 0.999], ["N", 0.4348, 0.1091, 0.6491], ["O", 0.5405, 0.6161, 0.4105], ["Y", 0.8545, 0.7086, 0.9186]]}, "run_times": ["r²SCAN and HSE06 on the channel in our DFT code, 2 runs (3 to 12 atoms): 22 to 28 s each on 16 vCPUs (AMD EPYC, Intel Xeon).", "melt, quench and vibrations of the glass with PET-MAD, 6 runs (111 atoms): 2,197 to 2,276 s each on 4 vCPUs (AMD EPYC).", "r²SCAN relaxation of the glass in our DFT code, 6 runs (111 atoms): 124 to 615 s each on 16 vCPUs (AMD EPYC, Intel Xeon).", "levels of the glass in our DFT code, once with HSE06 and twice with dielectric-dependent PBE0, 6 runs (111 atoms): 266 to 409 s each on 16 vCPUs (AMD EPYC).", "melt and quench of the film with PET-MAD, 16 runs (136 atoms): 1,553 to 2,861 s each on 4 vCPUs (AMD EPYC).", "relaxation of the sheet on the film with PET-MAD and D3, 16 runs (172 atoms): 192 to 574 s each on 4 vCPUs (AMD EPYC, Intel Xeon).", "r²SCAN+rVV10 relaxation of the stack in our DFT code, 16 runs (172 atoms): 74 to 234 s each on 16 vCPUs (AMD EPYC)."]}